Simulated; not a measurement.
{"formula": "Ba3Sr2Pd3", "space_group": "Cm", "property": "Bader charges", "method": {"name": "r²SCAN, with Bader's analysis of the density", "program": "our DFT code", "known_error": "In our tests on over 100 crystals, our DFT code's and VASP's mean charges of an element differed by 0.01 e in the median, and by about 0.3 e at most, in perchlorates, where our DFT code's match a calculation with all the electrons."}, "notes": ["Sites are numbered by element in the order of the structure's list, and are given only where an element's atoms differ by 0.05 e or more.", "A Bader charge is not an oxidation state: in a salt it's usually smaller, and in an alloy it also counts how the atoms share the space.", "Our own script averages the atoms' charges, and gives any maximum of the density on a bond between two like atoms of a non-metal or metalloid to those atoms.", "Electrons between the atoms, as in an electride, count as an atom's unless the density has a maximum there."], "values": {"mean_charges_e": {"Ba": 1.03, "Sr": 1.07, "Pd": -1.75}, "charges_of_unlike_sites_e": {"Ba1": 0.97, "Ba2": 0.94, "Ba3": 1.0, "Ba4": 1.1, "Ba5": 1.07, "Ba6": 1.12, "Pd1": -1.79, "Pd2": -1.87, "Pd3": -1.69, "Pd4": -1.63, "Pd5": -1.77, "Pd6": -1.72}, "mean_basin_volumes_Å3": {"Ba": 39.8, "Sr": 34.9, "Pd": 49.6}}, "structure": {"cell": {"a": 14.302, "b": 6.194, "c": 15.259, "beta": 91.03}, "sites": [["Ba", "2a", 0, 0, 0], ["Ba", "2a", 0.0074, 0, 0.2635], ["Ba", "2a", 0.1027, 0, 0.761], ["Ba", "2a", 0.3032, 0, 0.1315], ["Ba", "2a", 0.396, 0, 0.4574], ["Ba", "2a", 0.8045, 0, 0.632], ["Sr", "2a", 0.1168, 0, 0.4973], ["Sr", "2a", 0.3816, 0, 0.818], ["Sr", "2a", 0.7211, 0, 0.9495], ["Sr", "2a", 0.7296, 0, 0.3159], ["Pd", "2a", 0.2076, 0, 0.9403], ["Pd", "2a", 0.2156, 0, 0.3247], ["Pd", "2a", 0.2717, 0, 0.6356], ["Pd", "2a", 0.8359, 0, 0.1325], ["Pd", "2a", 0.8944, 0, 0.8248], ["Pd", "2a", 0.9098, 0, 0.4428]], "relaxed_in": "r²SCAN", "starting_structure": "a calculated one from the Alexandria database"}, "ground_state": {"method": "r²SCAN", "program": "our DFT code", "energy_above_hull_meV_per_atom": 91, "magnetic_order": "none"}, "run_times": {"this_property": ["Our DFT code, r²SCAN single point with Bader charges (16 atoms, 128 k-points): 67 s on 16 vCPUs (Intel Xeon)."]}}